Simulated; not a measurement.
{"formula": "MgCd", "space_group": "Pmma", "property": "orbital make-up of the electronic states", "method": {"name": "r²SCAN, with Löwdin's projections of the states", "program": "our DFT code", "known_error": "In our tests on 61 crystals, our DFT code and VASP agreed within 0.05 eV on a centre and 1 point on a share nine times in ten, but another choice of orbitals often changes a share by 10 to 60% of itself, and typically moves a centre by 0.1 eV, or by 0.3 for an early metal's d and 0.7 for a metal's p."}, "notes": ["Our DFT code projects the states on free atoms' orbitals, made orthogonal by Löwdin's method, and our own script averages over energy, so counts and shares are approximate.", "A shell's centre is the mean energy of the middle 80% of its filled states, over all its element's atoms, and its marks are the means around their 10% and 90% points. Its count includes its share of the bonds, so a formally empty shell has one too.", "In our tests against measurement (in arXiv:1505.05245 and arXiv:2007.11150), r²SCAN put the d states of Zn and Cd 1.6 to 3.2 eV too high.", "Energies are from the Fermi level, and states are counted down to −17 eV. A shell may have gaps between its marks, so its centre is a mean and needn't be a level. Weight in a distant band can pull a mark far out, and the centre too.", "Densities of states are of both spins, and are converged to about 5%, except beside narrow peaks and in dips. Those at the Fermi level are averaged over about 0.1 eV, so beside a steep edge they take in its tail."], "caution": "Some of these results are doubtful; see the notes after them.", "values": {"filled_shells": {"Cd 4d": {"electrons_per_atom": 10.0, "centre_eV": -9.43, "lower_mark_eV": -9.7, "upper_mark_eV": -9.1}}, "states_at_the_fermi_level_per_eV_per_atom": 0.27, "mean_states_per_eV_per_atom_in_ranges_from_the_fermi_level": {"−1.5 to 0 eV": 0.31, "−0.3 to 0 eV": 0.27, "0 to 0.3 eV": 0.23, "0 to 1.5 eV": 0.33}, "shares_at_the_fermi_level_percent": {"Cd 4d": 1, "the rest": 99}, "states_at_the_fermi_level_per_eV_per_atom_of_its_element": {"Cd 4d": 0.005}}, "structure": {"cell": {"a": 4.953, "b": 3.213, "c": 5.248}, "sites": [["Mg", "2e", 0.25, 0, 0.1828], ["Cd", "2f", 0.25, 0.5, 0.6796]], "relaxed_in": "r²SCAN", "starting_structure": "a measured one from the Crystallography Open Database"}, "ground_state": {"method": "r²SCAN", "program": "our DFT code", "energy_above_hull_meV_per_atom": 0, "magnetic_order": "none"}, "notes_on_the_results": {"notes": ["Within 1.5 eV of the Fermi level the density of states, per eV and atom and averaged over about 0.1 eV, is highest (0.43) at +0.95 eV. Within 1.5 eV of the Fermi level it is lowest (0.23) at +0.10 eV.", "The rest of the states lies in shells that aren't named, such as most elements' outer s, or in no orbital, as between the atoms. At the Fermi level it is so large that the named shells are a poor description. Most metals' empty p shells aren't projected on, so their neighbours' counts and shares take in part of that weight.", "The remaining notes are on the crystal's structure and ground state.", "Only estimates put some other structures of this formula higher, so one may still be lower. They rest on stored DFT results in our DFT code's r²SCAN."]}, "run_times": {"this_property": ["Our DFT code, r²SCAN single point with density of states (4 atoms, 539 k-points, 3,380-point k-mesh for the density of states): 15 s on 4 vCPUs (AMD EPYC)."]}}